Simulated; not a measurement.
{"formula": "SrVHTeO6", "space_group": "P2_1/c", "property": "refractive index and optical absorption", "method": {"name": "r²SCAN by independent particles, moved to HSE06's gap, without excitons, local fields, phonons or spin–orbit coupling", "program": "dft", "known_error": "In our tests on 54 crystals with direct gaps over 1.2 eV, it missed the refractive index measured below the gap by 3% on average, while Abbe numbers were about a quarter too high, and absorption near the edge was often only half the measured."}, "notes": ["If p, d or f levels of Te form a band edge, spin–orbit coupling mixes them, which can brighten a weak or forbidden transition, though not one that parity forbids.", "The onsets share the error of HSE06's gap. In our tests on 35 oxides of early transition metals to which it gave over 4 eV, HSE06's gap was always wider than the measured one, mostly an edge of absorption, by 1.0 eV on average.", "Coordinates of k are in the reciprocal axes of the conventional cell.", "The remaining notes are on the crystal's structure and ground state.", "In our tests on thirteen oxides of pentavalent V, the gap in r²SCAN was from 13% narrower than the measured one to 30% wider, and more often wider."], "values": {"refractive_index_at_long_wavelengths": 1.94, "electronic_permittivity": 3.77, "refractive_index_at_589_nm": 1.99, "refractive_index_at_589_nm_by_polarisation": {"at 41° from c": 1.96, "at 30° from a": 1.98, "along b": 2.04}, "birefringence_at_long_wavelengths": 0.071, "birefringence_at_589_nm": 0.085, "abbe_number": 26, "onset_of_direct_absorption_at_1_per_μm_eV": 4.7, "onset_above_band_gap_eV": 0.02, "onset_of_direct_absorption_at_10_per_μm_eV": 4.76, "direct_absorption_at_589_nm_per_μm": 0, "efficiency_of_an_ideal_solar_cell_0.5_μm_thick_by_direct_absorption_percent": 0.0}, "structure": {"cell": {"a": 7.011, "b": 6.848, "c": 12.049, "beta": 101.08}, "sites": [["Sr", "4e", 0.0958, 0.0201, 0.3377], ["V", "4e", 0.3429, 0.1605, 0.6407], ["H", "4e", 0.0844, 0.5409, 0.4075], ["Te", "4e", 0.3055, 0.6592, 0.5784], ["O", "4e", 0.0855, 0.6377, 0.641], ["O", "4e", 0.1648, 0.661, 0.4224], ["O", "4e", 0.2109, 0.1922, 0.7399], ["O", "4e", 0.22, 0.5178, 0.0516], ["O", "4e", 0.3487, 0.1239, 0.0591], ["O", "4e", 0.4371, 0.5751, 0.8024]], "relaxed_in": "r²SCAN", "starting_structure": "a calculated one from the Materials Cloud three-dimensional crystals database, as copied in the data set Massive Atomic Diversity"}, "ground_state": {"method": "r²SCAN", "program": "dft", "energy_above_hull_meV_per_atom": 0, "magnetic_order": "none"}, "notes_on_the_results": {"notes": ["Every transition is moved up by 1.01 eV, which makes the least direct gap 4.70 eV, as in HSE06. The band gap in HSE06 is 4.67 eV, and without phonons nothing is absorbed between the two.", "The transition across r²SCAN's least direct gap, at a point near k = (0.1, 0.44, −0.39), is weak: its Kane energy 2|p|²/m is 0.04 eV, as a mean over polarisations. Several states lie at each end, and the Kane energy is summed over those at one end. The first transition at that point whose mean Kane energy is 1 eV or more lies 0.13 eV higher. But absorption is strong just above that gap, so the transition across the least direct gap doesn't describe the edge.", "The polarisations' onsets lie close together: their spread, from where one reaches 1 per μm to where all do, is 0.05 eV.", "Up to 12 eV, the mean ε₂, smoothed by 0.1 eV, has peaks of 2.6 at 4.9 eV, 3.4 at 5.8 eV, 4.7 at 7.2 eV and 5.7 at 8.7 eV."]}, "run_times": {"this_property": ["HSE06 single point with band energies (40 atoms, 12 k-points, bands at 8 k-points): 49 s on 16 vCPUs (AMD EPYC).", "r²SCAN single point with independent-particle optics (40 atoms, 36 k-points, 18-point k-mesh for the optics, 313 bands, k·p interpolation between the k-points): 47 s on 16 vCPUs (AMD EPYC).", "r²SCAN single point with independent-particle optics (40 atoms, 36 k-points, 1 k-point for the optics, 109 empty bands): 27 s on 16 vCPUs (AMD EPYC).", "Together these used 33 vCPU-minutes."]}}